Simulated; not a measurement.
{"formula": "BaTiO3", "space_group": "P4mm", "property": "point defect", "of": {"defect": "B on O's site", "site": ["O", "2c", 0.5, 0, 0.5222]}, "method": {"name": "r²SCAN supercell at one k-point, searched from several starting structures in PBEsol, corrected for its size, and set against HSE06's band edges", "program": "VASP 6.6.1, with our DFT code for the band edges and the permittivity, and pydefect 0.10.1 for the correction", "known_error": "This sort of defect wasn't checked systematically, but donors' levels deeper than 0.1 eV were 0.4 eV from measured ones on average, and anion vacancies' 0.6 eV; formation energies were 0.5 eV off for Schottky and Frenkel pairs, nearly all in halides, and a like calculation of neutral oxygen vacancies was 0.8 eV off."}, "notes": ["The remaining notes are on the crystal's structure and ground state.", "The gap in r²SCAN is typically 20 to 30% too narrow, by our tests."], "caution": "Some of these results are doubtful; see the notes after them.", "structure": {"cell": {"a": 3.972, "c": 4.113}, "sites": [["Ba", "1a", 0, 0, 0], ["Ti", "1b", 0.5, 0.5, 0.4819], ["O", "1b", 0.5, 0.5, 0.0391], ["O", "2c", 0.5, 0, 0.5222]], "relaxed_in": "r²SCAN", "starting_structure": "a measured one from the Crystallography Open Database"}, "values": {"host_band_gap_eV": 3.31, "stable_charges": [3, 2], "further_charges_may_be_stable": true, "transition_levels": [{"charges": "+3/+2", "above_valence_band_eV": null, "below_conduction_band_eV": null}], "formation_energy_with_fermi_level_at_valence_band_top_eV": {"+3": -4.88, "+2": null}, "formation_energy_with_fermi_level_in_mid_gap_eV": null, "growth_for_these_energies": {"favours_the_defect": "most", "chemical_potentials_from_elements_at_0_K_eV": {"B": -0.76, "O": -4.62}, "in_equilibrium_with": ["solid TiB₂ from the Materials Project", "solid Ba₂TiO₄ from the Materials Project"]}}, "ground_state": {"method": "r²SCAN", "program": "our DFT code", "energy_above_hull_meV_per_atom": 0, "magnetic_order": "none"}, "notes_on_the_results": {"notes": ["By its imaginary polar vibration the perfect crystal would distort at 0 K, and these numbers are for the undistorted form.", "Charges from +3 to −3 were calculated, in a supercell of 60 atoms whose images lie 9.8 Å apart. There, at one mean-value k-point, away from Γ, VASP relaxed 57 defect structures with PBEsol, and then, with r²SCAN, the best at each charge that the defect held. A relaxation stops, often at its first step in the second functional, once it is predicted to gain under 4 meV more in the first or 8 meV in the second, and that gain is counted. One that runs out of steps may have up to 50 meV left. The size correction (after Kumagai and Oba) uses a static permittivity taken as 21 to over 200 by axis. In our DFT code's perturbation theory with r²SCAN a polar vibration is imaginary, at 129i cm⁻¹, so the crystal has no static permittivity of its own, and that vibration is taken as real and very soft. Each of two sites of O had its own search through the charges. The numbers here are for the site O2, on which the defect costs least in r²SCAN, to within 0.05 eV, at a charge of +3.", "Aligned by the mean electrostatic potential, HSE06's valence-band top lies 0.71 eV below r²SCAN's, and its conduction-band bottom 0.42 eV above r²SCAN's, whose gap is 2.18 eV with the supercell's settings. Unless it is said below, a deep level stays put while those edges move, so its depth changes by that edge's shift.", "With r²SCAN, VASP also ran the states that are stable or nearly so in a larger supercell, of 130 atoms whose images lie 12.6 Å apart, but at a charge of −3, a carrier that was held in the first cell didn't stay localised there. So they all keep the first cell's energies, of which that state's is less sure than usual.", "The level (+3/+2) isn't settled: at a charge of +2, its electron might trap itself in so polar a crystal, and no distortion that would trap it was calculated. It isn't known whether the defect can turn negative.", "At a charge of +3, it has 2 O at 1.39 Å and 2 Ba at 2.64 to 2.69 Å, where O had 2 Ti at 1.99 Å and 4 Ba at 2.79 to 2.93 Å (of which 2 Ba are now 3.54 to 3.69 Å away and 2 Ti are now 2.25 to 2.53 Å away), and lies 1.0 Å off the site, and one O atom has moved 1.0 Å towards the defect's site.", "At a charge of +1 it or the atoms near it can rearrange, but the best such structure that was found misses being stable by 0.13 eV where it comes nearest: it has 1 O at 1.35 Å, 1 Ti at 2.12 Å and 2 Ba at 2.77 to 2.88 Å, where O had 2 Ti at 1.99 Å and 4 Ba at 2.79 to 2.93 Å (of which 2 Ba are now 3.08 to 3.28 Å away and 1 Ti is now 2.32 Å away), and lies 0.5 Å off the site, and one O atom has moved 1.0 Å towards the defect's site.", "Not every starting structure settled in the search for a distortion that traps an electron at a charge of +1, so a lower state at a charge of 0 may have been missed.", "The levels on the other site are only for information, and are from r²SCAN's energies, counted from HSE06's valence-band top. On O1 it costs 0.26 eV more in mid-gap, and has (+3/−2) at 3.21 eV; (−2/−3) at 3.28 eV.", "These further numbers aren't settled. By r²SCAN's own states, at +3, +2, +1, 0, −1, −2 and −3, the metastable (+2/+1) lies 0.31 eV below the conduction-band bottom, (+3/+2) lies 0.43 eV inside the conduction band and (+1/0) lies 0.45 eV inside the conduction band.", "Whether a charge more negative than +2 is stable isn't known, since that turns on an energy that this method can't give.", "These numbers aren't settled, and are only for information. With the Fermi level at the valence-band top, the formation energy came out at −1.57 eV or less at a charge of +2, 1.73 eV or less at +1, 5.04 eV or less at 0, 8.44 eV at −1, 11.72 eV at −2 and 15.13 eV at −3. A bound isn't a run's energy, but that of the next charge with a weakly bound carrier added. In mid-gap the formation energy came out at 0.09 eV.", "O₂ is taken as no richer than at 1000 K and 1 bar, and all else is at 0 K. With the Fermi level less than 1.63 eV above the valence-band top its energy is below zero, so it would form until it had pushed the Fermi level back.", "No charge more positive than +3 was calculated, though it may reach one, so a level may be missing, and the formation energy too high. Only the nearest neighbours are listed, so longer bonds may be left out. An element's sites are numbered in the order in which the structure lists them. In such a compound of Ti, HSE06's gap may be too wide as well as too narrow, and the levels' depths err with it. The edges' error also passes into the formation energies of charged states, and of those with a shallow or localised carrier.", "Another form of this crystal is 2 meV per atom lower, so this one may be unstable to a distortion that this supercell can't hold.", "This defect has no settled list of stable charges in HSE06 or DD-RSH-CAM, so the functionals aren't compared on those, or on whether it has donor or acceptor levels. No level has a value in two of them. These results aren't independent: each hybrid starts from r²SCAN's structures and spins and tries no other charge, and r²SCAN takes HSE06's band edges."]}, "run_times": {"this_property": ["Our DFT code, r²SCAN single point (5 atoms, 128 k-points): 5 s on 4 vCPUs (AMD EPYC).", "Our DFT code, HSE06 single point (5 atoms, 128 k-points): 11 s on 16 vCPUs (AMD EPYC).", "Our DFT code, r²SCAN single point with band energies (5 atoms, 250 k-points, bands at 4 k-points): 5 s on 4 vCPUs (AMD EPYC).", "Our DFT code, r²SCAN DFPT Γ-point phonons, permittivity and Born charges with their ground state (5 atoms, 250 k-points, further k-points of its own for the field's response): 31 s on 4 vCPUs (Intel Xeon).", "pydefect, finite-size charge corrections, 72 runs: 2 to 9 s each on 4 vCPUs, summing to 3.4 min.", "Its runs, timed or not, include those on the perfect crystal, and any on an element, but not those behind its hull of competing phases."]}}